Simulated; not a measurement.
{"formula": "AcCuZnP2", "space_group": "P3m1", "property": "refractive index and optical absorption", "method": {"name": "r²SCAN by independent particles, moved to HSE06's gap, without excitons, local fields, phonons or spin–orbit coupling", "program": "dft", "known_error": "In our tests on 54 crystals with direct gaps over 1.2 eV, it missed the refractive index measured below the gap by 3% on average, while Abbe numbers were about a quarter too high, and absorption near the edge was often only half the measured."}, "notes": ["The onsets share the error of HSE06's gap. In our tests on 80 compounds of Cu or Ag, HSE06 missed the measured gap by 0.35 eV on average, and was usually too narrow."], "caution": "The crystal's structure or ground state is in some doubt; see the notes after the results.", "values": {"refractive_index_at_long_wavelengths": 3.66, "electronic_permittivity": 13.4, "refractive_index_at_589_nm": 4.4, "refractive_index_at_589_nm_by_polarisation": {"across c": 4.35, "along c": 4.55}, "birefringence_at_long_wavelengths": 0.139, "birefringence_at_589_nm": 0.196, "abbe_number": null, "onset_of_direct_absorption_at_1_per_μm_eV": 1.45, "onset_above_band_gap_eV": 0.85, "onset_of_direct_absorption_at_10_per_μm_eV": 1.74, "direct_absorption_at_589_nm_per_μm": 35, "efficiency_of_an_ideal_solar_cell_0.5_μm_thick_by_direct_absorption_percent": 9.2}, "structure": {"cell": {"a": 4.126, "c": 6.971}, "sites": [["Ac", "1a", 0, 0, 0], ["Cu", "1b", "1/3", "2/3", 0.3511], ["Zn", "1c", "2/3", "1/3", 0.6054], ["P", "1b", "1/3", "2/3", 0.708], ["P", "1c", "2/3", "1/3", 0.2634]], "relaxed_in": "r²SCAN", "starting_structure": "a guess, made by putting other elements into another crystal's structure, and relaxing or resizing it with learned potentials"}, "ground_state": {"method": "r²SCAN", "program": "dft", "energy_above_hull_meV_per_atom": 15, "magnetic_order": "none"}, "notes_on_the_results": {"notes": ["Every transition is moved up by 0.45 eV, which makes the least direct gap 1.28 eV, as in HSE06. The band gap in HSE06 is 0.60 eV, and without phonons nothing is absorbed between the two.", "The transition across r²SCAN's least direct gap, at Γ, is weak: its Kane energy 2|p|²/m is 0.34 eV, as a mean over polarisations (0.51 across c and 0.00 along c). That is summed over the 2 transitions within about 0.03 eV of the lowest. The first transition at that point whose mean Kane energy is 1 eV or more lies 0.44 eV higher.", "The polarisations' onsets lie close together: their spread, from where one reaches 1 per μm to where all do, is 0.05 eV.", "Up to 8 eV, the mean ε₂, smoothed by 0.1 eV, has peaks of 15 at 2.2 eV, 16 at 3.4 eV and 12 at 5.0 eV.", "Light of 589 nm lies above the direct gap, so the index there is the real part of a complex one, which we haven't tested and which can change fast with the wavelength. The mean index doesn't rise from 656 nm to 486, where it is 4.77 and 3.41, so it has no Abbe number.", "Sunlight (AM1.5G) offers 62.2 mA/cm² above the band gap of 0.60 eV, of which a film 500 nm thick on a mirror, with no reflection at its front, absorbs 31.9 by direct transitions. With only the radiative loss of a perfect absorber with that gap, a film's efficiency would be 9.2%. With so indirect a gap a real film also absorbs with a phonon's help, as silicon does, and could be far more efficient.", "The remaining notes are on the crystal's structure and ground state.", "In r²SCAN, a gap as narrow as this crystal's is often half the real one, or less."]}, "run_times": {"this_property": ["HSE06 single point with band energies (5 atoms, 196 k-points, bands at 3 k-points): 41 s on 16 vCPUs (Intel Xeon).", "r²SCAN single point with independent-particle optics, 2 runs (5 atoms, 375 k-points): 39 s (1 k-point for the optics, 20 empty bands) and 13 min (33 empty bands, k·p interpolation between the k-points) on 4 vCPUs (Intel Xeon).", "Together these used 64 vCPU-minutes."]}}